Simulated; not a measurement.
{"property": "XPS core-level shifts at a defect", "host": "α-Al₂O₃", "formula": "Al2O3", "space_group": "R-3c", "defect": "Ca on a site of Al next to Y on a site of Al", "symbol": "Ca_Al–Y_Al(-1)", "charge": -1, "series": ["Core-level shifts of Ca in α-Al₂O₃", "Core-level shifts of Y in α-Al₂O₃", "Core-level shifts of the host's atoms around a guest on a site of Al next to Y on a site of Al in α-Al₂O₃"], "method": "Every value is calculated by DFT, and not measured, in the plane-wave PAW program VASP 6.6.1. The cell has 190 sites, on a lattice from r²SCAN in our DFT code, with one mean-value k-point, a cutoff of 410 eV and the PAW files Al_GW, Ca_sv, O and Y_sv. The start is the lowest state of this charge in an earlier search of many sites, shapes and spins, in r²SCAN and HSE06. Its relaxation is in the meta-GGA r²SCAN, as a closed shell. That state's bonds, charges and core levels are used to choose at most three atoms, within 5.5 Å of the defect. On that structure, r²SCAN, the screened hybrid HSE06 and the GGA PBEsol give each one's binding energy as the difference of two total energies (ΔSCF), without and with a whole core hole. Its electron leaves the cell, the valence electrons relax, and the atoms and the other core electrons are held. The hole has no spin, and there is no spin–orbit coupling. Such an energy holds a constant of the PAW file, so only its shift is given, from a reference in the same supercell. Our own code aligns each cell with the perfect one by its far atoms' core levels, and takes out the potential of a charged defect's images, as Kumagai and Oba's point charges (Phys. Rev. B 89, 195205) in the crystal's calculated static permittivity. Bader charges are from critic2, with the smooth valence density summed in the whole density's basins, so they can differ from all-electron ones. The warm-ups start from neutral atoms' density, which in a charged cell draws a harmless warning from VASP's mixer (BRMIX).", "definitions": "A positive shift is to a higher binding energy. It's that between two peaks of one sample, with one Fermi level, in the limit of few defects. A defect that moves the Fermi level also moves all the peaks together, which isn't counted. A charged defect's own potential is counted, with no screening by free carriers or by a nearby defect of the other sign. The initial-state part is from the Kohn–Sham core level in the ground state, and the screening part is the rest, which is negative where the electrons screen the hole better than at the reference. The final state is the one that an SCF with a closed shell reached, and there are no satellites, widths or intensities. Few atoms lie beside a dilute defect, so a shift doesn't show that its peak could be seen. A small v is a vacancy.", "lab_check": "This method missed its lab check, whose mark was a mean miss of 25%. On 36 shifts of a host's atom with one or two known bonds changed, r²SCAN's mean miss was 0.63 eV, or 56% of the measured shifts' mean size (59% in HSE06 and 52% in PBEsol). Of the 34 that were measured at 0.3 eV or more, it gave 33 the right sign and 1 almost no shift, but it gave the smaller shift of Si–H in silicon the wrong sign. All are lines of O, C, Si, Ge or As, so no metal's line was checked, and none was measured at a lone defect in a bulk crystal. They are of the same bond at a surface, at an interface or in a film, where its strain, screening and charge differ. Our shift was too large in 13 of the 14 where our defect was charged (mostly O–H), and too small in 15 of the 22 where it was neutral. On 6 shifts between two forms of a guest, mostly in heavily doped or implanted samples, r²SCAN's mean miss was 2.55 eV (89%), with every sign right. Most of that miss is from two shifts in SiO₂ between forms of opposite charge, which it made about 2.5 times too large.", "known_error": "In our tests in r²SCAN, a cell about twice as large moved 35 shifts at 16 charged defects by a mean 0.02 eV (1.5% of their mean size) and at most 0.08, and 12 shifts at 6 neutral ones by a mean 0.04 eV (6%) and at most 0.15, at a deep defect in silicon. A cutoff of 600 eV with harder PAW files for the light elements moved 20 shifts by a mean 0.01 eV (0.7%). Like atoms' core levels in the perfect cells differ by up to 0.04 eV, and mostly by under 0.01, so a shift of under 0.1 eV means little. Searching 61 defects again, with three times the random moves, found a lower state at 7 of their 183 stable charges (4%).", "notes": ["A list of an atom's neighbours stops at twelve or fourteen, and may skip mere contacts, so more atoms can lie within its range of lengths."], "lines": [{"line": "Ca 2p", "atom": "Ca1", "which": "the defect's own Ca", "neighbours_in_r²SCAN": "6 O at 2.06 to 2.34 Å", "Bader_charge_in_r²SCAN_e": 1.49, "against": "the line of Ca_Al(-1) in the same crystal", "shift_eV": {"r²SCAN": 0.08, "HSE06": 0.08, "PBEsol": 0.06}, "agreement_between_methods": "The three methods agree that it's within 0.1 eV of zero. They span 0.02 eV.", "parts_in_r²SCAN_eV": {"initial_state": 0.11, "screening": -0.03}, "alignment_and_images_included_in_r²SCAN_eV": 0.05, "reference_sites_in_r²SCAN": [{"neighbours": "6 O at 2.08 to 2.29 Å", "Bader_charge_e": 1.49}]}, {"line": "Y 3d", "atom": "Y2", "which": "the defect's own Y", "neighbours_in_r²SCAN": "9 O at 2.04 to 3.07 Å", "Bader_charge_in_r²SCAN_e": 2.16, "against": "the line of Y_Al(0) in the same crystal", "shift_eV": {"r²SCAN": -0.46, "HSE06": -0.46, "PBEsol": -0.45}, "agreement_between_methods": "The three methods agree on the sign. They span 0.01 eV, or 2% of their mean size.", "parts_in_r²SCAN_eV": {"initial_state": -0.43, "screening": -0.03}, "alignment_and_images_included_in_r²SCAN_eV": -0.31, "reference_sites_in_r²SCAN": [{"neighbours": "6 O at 2.06 to 2.29 Å", "Bader_charge_e": 2.17}]}, {"line": "O 1s", "atom": "O3", "which": "the O whose bonds the defect changes most, or one of several such, which is on or near a site of its own, 2.0 Å from the nearest part of the defect", "neighbours_in_r²SCAN": "2 Al at 1.79 to 1.90 Å, 1 Y at 2.04 Å and 1 Ca at 2.23 Å", "Bader_charge_in_r²SCAN_e": -1.55, "against": "the line of O in the perfect crystal", "shift_eV": {"r²SCAN": -1.46, "HSE06": -1.43, "PBEsol": -1.39}, "agreement_between_methods": "The three methods agree on the sign. They span 0.07 eV, or 5% of their mean size.", "parts_in_r²SCAN_eV": {"initial_state": -1.3, "screening": -0.16}, "alignment_and_images_included_in_r²SCAN_eV": -0.28, "reference_sites_in_r²SCAN": [{"neighbours": "4 Al at 1.86 to 1.97 Å", "Bader_charge_e": -1.67}]}], "structure_in_r²SCAN": {"shape": "One Ca lies on a 6-fold site of Al, with 6 O at 2.06 to 2.34 Å. One Y lies 0.33 Å from a 6-fold site of Al, with 8 O at 2.04 to 3.07 Å. Those two atoms are 3.47 Å apart.", "largest_force_eV_per_Å": 0.02, "nearest_and_most_shifted_atoms": {"columns": "atom, x, y and z (Å from the defect's middle), Bader charge (e), and initial-state shift (eV; Al 2p, Ca 2p, O 1s and Y 3d) from its own site in the perfect crystal, or for one of the defect's own atoms from its reference", "rows": ["Ca1 1.182 -0.698 1.065 +1.49 +0.11", "Y2 -1.181 0.698 -1.064 +2.16 -0.43", "O3 -0.217 -1.042 -0.635 -1.55 -1.30", "O4 3.157 -0.788 1.655 -1.62 -1.16", "O5 -0.351 2.522 -0.522 -1.61 -0.66", "O6 -3.180 0.612 -0.510 -1.61 -0.58", "O7 0.054 -2.332 1.693 -1.62 -1.19", "O8 0.259 1.116 1.595 -1.63 -0.85", "O9 0.303 0.656 -2.797 -1.63 -0.72", "O10 -2.030 -0.582 -2.791 -1.63 -0.62", "O11 1.858 0.703 -0.648 -1.64 -0.79", "O12 -1.943 2.063 -2.774 -1.63 -0.59", "O13 2.050 -2.005 -0.668 -1.64 -1.14", "Al14 3.594 -2.042 0.273 +2.51 -0.55", "Al15 1.220 -0.727 -1.844 +2.51 -0.58", "Al16 -1.239 -2.162 0.310 +2.51 -0.62"]}, "references": {"Ca_Al(-1)": "One Ca lies on a 6-fold site of Al, with 6 O at 2.08 to 2.29 Å.", "Y_Al(0)": "One Y lies 0.32 Å from a 6-fold site of Al, with 6 O at 2.06 to 2.29 Å."}, "primitive_cell_Å": ["-4.7596 0.0000 0.0000", "2.3798 -4.1219 0.0000", "-2.3798 1.3740 4.3321"], "supercell_matrix": [[-2, -3, -1], [0, 2, -1], [3, 0, -1]], "nearest_image_Å": 12.7}, "run_times": ["r²SCAN relaxation in VASP, with core levels and a triplet's single point, 3 runs (190 atoms): 634 to 900 s each on 16 vCPUs (AMD EPYC, Intel Xeon).", "r²SCAN relaxation of the perfect cell in VASP, with core levels and Bader charges (190 atoms): 284 s on 16 vCPUs (AMD EPYC).", "r²SCAN single point in VASP, and its Bader charges in critic2, 4 runs (190 atoms): 166 to 249 s each on 16 vCPUs (AMD EPYC, Intel Xeon).", "r²SCAN single points without a core hole and with each, in VASP, from a semilocal warm-up, 4 runs (190 atoms): 305 to 1,463 s each on 16 vCPUs (AMD EPYC).", "HSE06 single point without a core hole, in VASP, from a semilocal warm-up, 4 runs (190 atoms): 874 to 1,128 s each on 16 vCPUs (AMD EPYC, Intel Xeon).", "HSE06 single point with a core hole, in VASP, from a semilocal warm-up, 6 runs (190 atoms): 978 to 1,970 s each on 16 vCPUs (AMD EPYC).", "PBEsol single points without a core hole and with each, in VASP, from a semilocal warm-up, 4 runs (190 atoms): 247 to 646 s each on 16 vCPUs (AMD EPYC, Intel Xeon).", "PBEsol single point without a core hole, in VASP, from a semilocal warm-up (190 atoms): 63 s on 16 vCPUs (Intel Xeon)."]}